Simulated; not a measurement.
{"formula": "Cr3GeN", "space_group": "P-4m2", "property": "magnetic ground state among collinear orders", "method": {"name": "r²SCAN", "program": "dft", "known_error": "On metals of V to Ni other than oxides and halides in our tests, it told rightly whether a magnet has a net moment or is an antiferromagnet in 82 of 96, made strong magnets' net moments 14% too large on average, and gave moments to 13 of 22 that have no magnetic order. Its competing phases and elements may have used any of our builds. Put on one zero, their energies agreed within 0.13 meV per atom in nine of ten, but about one magnetic run in fifty ended in another state."}, "notes": ["The moments are spins alone, and a site's is that within a sphere whose radius is about 0.4 of its atom's shortest bond.", "A label such as Cr2 counts that element's sites, in the structure's order.", "Plain r²SCAN's moments in the antiferromagnetic metals that we tested were about right where the measured ones are large, but 1 to 2 μB too high where those are about 2 μB or less. Plain r²SCAN also gives moments, small or large, to many metals that have no magnetic order.", "r²SCAN puts the magnetic metals Cr, Fe and Co too low in energy beside many of their compounds, so this crystal's energy above the hull may be too high."], "caution": "Some of these results are doubtful; see the notes after them.", "values": {"magnetic_order": "antiferromagnetic", "kind_of_order_is_decided_in_this_method": true, "net_moment_μB_per_formula_unit": 0.0, "site_moments_μB": {"Cr2": [2.45, -2.45], "Cr1": [2.48, -2.48]}, "list_of_orders": [{"order": "spins opposed in 2/3 of the Cr–Cr pairs at 2.82 Å and none of the bridged Cr–Cr pairs at 3.99 Å", "energy_meV_per_magnetic_atom": -238}, {"order": "spins opposed in half of the Cr–Cr pairs at 2.82 Å and all of the bridged Cr–Cr pairs at 3.99 Å", "energy_meV_per_magnetic_atom": -224}, {"order": "the ground state's order (spins opposed in 2/3 of the Cr–Cr pairs at 2.82 Å and 1/3 of the bridged Cr–Cr pairs at 3.99 Å)", "energy_meV_per_magnetic_atom": -217}, {"order": "parallel spins", "energy_meV_per_magnetic_atom": 0}]}, "structure": {"cell": {"a": 3.993, "c": 3.979}, "sites": [["Cr", "1a", 0, 0, 0], ["Cr", "2g", 0, 0.5, 0.4321], ["Ge", "1b", 0.5, 0.5, 0], ["N", "1d", 0, 0, 0.5]], "relaxed_in": "r²SCAN", "starting_structure": "a calculated one from the Alexandria database"}, "ground_state": {"method": "r²SCAN", "program": "dft", "energy_above_hull_meV_per_atom": 54}, "notes_on_the_results": {"notes": ["By their coarse meshes of k-points, the list's energies can be several meV off.", "The crystal's relaxation began in space group Pm-3m with 5 atoms in the primitive cell, and didn't keep that symmetry.", "Another structure of this formula, one built by analogy with a form of V₃GeN, in space group Cmcm, lies 37 meV per atom below the crystal.", "Another structure of this formula, a measured one (COD 1534296) in space group P-42_1m, lies 21 meV per atom below the crystal.", "Spins are opposed in all of the Cr1–Cr2 pairs at 2.63 Å and in all of the Cr2–Cr2 pairs at 2.87 Å. The pairs that N bridges at over 140° are Cr–N–Cr at 3.99 Å (165 to 180°), 1/3 opposed.", "This is the lowest state found from ten collinear starts. The list's distances and energies, per Cr, are from rougher runs with fewer k-points, on one structure from earlier in the search, far from the final one. With the two compared states relaxed and with the full k-points, this state lies 244 meV per Cr below parallel spins. The order that is lowest in the list ends 53 meV per Cr above this one. The list leaves out further states, from −174 up.", "By our own fit to the orders' energies, the Cr–Cr pairs at 2.82 Å favour opposed spins, yet this order has 1/3 of them parallel. So a non-collinear order, which this search leaves out, may be lower."]}}